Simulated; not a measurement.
{"formula": "Eu3Sb5O12", "space_group": "I-43m", "property": "magnetic ordering temperature, exchange couplings and magnons", "method": {"name": "r²SCAN+U (U = 5.4 eV on Eu) linear response, with a classical Monte Carlo", "program": "The DFT code and UppASD 6.0.2", "known_error": "Our tests had too few crystals with such spins to give its error."}, "notes": ["These values belong to the calculated collinear order, which may well not be the real one, and another order would have others.", "The spins are turned slightly, with all the electrons free to relax, and the energy is mapped on E = −Σ J e·e over pairs of unit vectors, so a positive J favours parallel spins.", "The response is on a k-mesh of 27 points, with 412 empty bands and a smearing of 0.05 eV.", "The Curie–Weiss temperature is much rougher than an ordering temperature, and can have the wrong sign where couplings compete.", "With the same couplings, quantum spins S would have mean-field and Curie–Weiss temperatures (S + 1)/S times as large as these classical ones.", "The model leaves out the spins' dipolar energy, which matters where they order at a few kelvin.", "With a U the couplings and magnons may still be too strong. Classical spins order too low, which can hide that in the temperature.", "The values leave out spin–orbit coupling.", "The remaining notes are on the crystal's structure and ground state.", "r²SCAN puts Eu's filled 4f levels too high, which narrows the gap of a compound of divalent Eu or closes it, and its volume can be 5% too small. It also binds trivalent Eu too weakly, by about 0.6 eV for each Eu atom beyond its usual error, in our test against measurement.", "Beside the open 4f shell of trivalent Ce, Eu or Yb, the gap in r²SCAN usually opens at the 4f levels, and was 4 to 8 times too narrow in our tests on five oxides.", "r²SCAN can choose the wrong magnetic order, or give one to a crystal that really has none."], "caution": "Some of these results are doubtful; see the notes after them.", "values": {"curie_temperature_K": null}, "structure": {"cell": {"a": 10.908}, "sites": [["Eu", "12d", 0.25, 0.5, 0], ["Sb", "8c", 0.245, 0.245, 0.245], ["Sb", "12e", 0.2801, 0, 0], ["O", "24g", 0.0995, 0.0995, 0.392], ["O", "24g", 0.1381, 0.1381, 0.664]], "relaxed_in": "r²SCAN", "starting_structure": "a calculated one from the Materials Project"}, "ground_state": {"method": "r²SCAN", "program": "dft", "energy_above_hull_meV_per_atom": 14, "magnetic_order": "ferromagnetic", "kind_of_order_is_decided_in_this_method": false}, "notes_on_the_results": {"notes": ["None of the figures below is given as a value, since its Eu has the moment of the trivalent ion, whose real orbital moment cancels its spin, so that the real crystal may lack the model's spins on Eu.", "In this calculation it is an insulator. Its spins are Eu 5.99 μB, with what they induce around them.", "The chief couplings in meV, each with the first atom's number of such neighbours: Eu–Eu −0.19 (4 at 3.86 Å), −0.03 (2 at 5.45 Å).", "All of one atom's couplings add up to: Eu −0.81 meV. The model fades them out between 7 and 14 Å, and each sum is of the faded ones, though the chief couplings are given whole.", "Cooled in UppASD, the model ends in another collinear order, 0.78 meV per spin below this order. In that state the Eu–Eu pairs at 3.86 Å that are parallel in this order have a mean cosine of −1.00, and the Eu–Eu pairs at 7.71 Å that are parallel in this order have a mean cosine of −1.00.", "In a classical Monte Carlo (UppASD) the cooled state orders at 1.8 K, against 2.9 K in mean field. That state isn't the collinear order that was calculated. Couplings from small turns may not hold so far from the calculated order, so they suggest only that turning some spins would lower it. The Curie–Weiss temperature is −3.1 K for these classical spins.", "In our tests this response put near neighbours' couplings up to about 4 meV too far in favour of the order that it started from. With couplings as weak as these, that can decide whether the order is stable, and raise its temperature and its magnons' energies and speeds.", "The remaining notes are on the crystal's structure and ground state.", "Its Eu has a moment of about 6 μB, which marks it as trivalent, or nearly so. The real trivalent ion has no moment in its ground state, since its orbital moment, which is left out here, cancels its spin. r²SCAN also puts its one empty majority-spin 4f level at or just above the Fermi level, which closes any real gap or makes it far too narrow.", "The magnetic order is undecided, since the lowest states are too close to rank with confidence.", "The ground state's band edges weren't searched for again with spin–orbit coupling, so its gap with that may be too wide."]}, "run_times": {"this_property": ["r²SCAN+U single point (40 atoms, 3×3×3 k-mesh, spin-polarised, light settings): 33 s on 4 vCPUs (AMD EPYC).", "r²SCAN+U single point with exchange couplings (40 atoms, 3×3×3 k-mesh, spin-polarised): 5.1 min on 32 vCPUs (AMD EPYC).", "UppASD, classical Heisenberg Monte Carlo temperature scan with the model's ground state (6 spins and 348 couplings per cell, supercells of some thousands of spins): 57 s on 16 vCPUs (AMD EPYC).", "Together these used 3.0 vCPU-hours."]}}